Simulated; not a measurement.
{"material": "amorphous Ga₀.₇Ba₀.₃O₁.₃₅ on Si", "family": "amorphous insulators on silicon, germanium and other cubic channels", "design": {"channel": "Si", "host": "Ga", "guest": "Ba", "share": 0.3, "nitrogen": 0}, "what": "one periodic stack of amorphous Ga₀.₇Ba₀.₃O₁.₃₅ and Si(001), with two interfaces", "formula": "Ba16Ga38O89Si88", "method": "A stack is periodic, with two abrupt interfaces on Si(001), and has no native oxide, interlayer, hydrogen or fixed charge. The insulator has just enough extra anions to take the electrons of the faces' cut bonds. The insulator was melted and quenched between the faces by the learned potential PET-MAD, with every mass set to 25 u, under restraints that keep the channel whole, its back bonds free of anions, the anions apart and the film unpolarised. Then r²SCAN relaxed it for up to about eight steps at one k-point, with the channel's inner planes held, and lined up the two sides by the potentials at their atoms. The insulator's edges are medians over 6 cells of the glass alone, which PET-MAD quenched and r²SCAN relaxed. They are from PBE0 with 1/ε∞ of exact exchange, in one snapshot of PET-MAD's zero-point and 300 K vibrations. The channel's edges are HSE06's at r²SCAN's lattice, with the valence edge raised as spin–orbit coupling raises r²SCAN's. The code is our DFT code, but for the channel's lattice and spin–orbit shift and the glass's ε∞, which are VASP's.", "check_against_measurements": {"summary": "This method failed its check, against internal photoemission from one group on 12 channels and photoemission from seven groups on silicon. Between channels, a change in the insulator's conduction edge over the channel's valence edge was 0.68 eV off (root mean square), where 0.5 was allowed and predicting no change gives 0.70. A change of insulator was 0.69 eV off for electrons, against 0.64, and 0.87 for holes, against 0.92. Without silica, both were about twice as far off as predicting no change. Against internal photoemission, the conduction edges of insulators other than silica lay 0.5 eV too low on silicon, on average, and 0.5 eV too high on germanium. Barriers for holes were 0.7 eV too high on average, and Al₂O₃'s and HfO₂'s on silicon 0.9 to 2.3 eV too high. Nine of the alloy channels weren't compared, SiGe among them. The channel's gap, which the barrier for electrons subtracts, is unchecked, as are the density, the permittivity and the bonds.", "properties": {}}, "caveats": ["The potential feels no long-range field, and it sets where the ions near the interface end up, and so the interface's dipole. Melting eight pairs again in r²SCAN moved their mean barriers by up to 0.7 eV, and the standard errors leave that out.", "A stack has a gap if r²SCAN gives it over 0.3 eV at its one k-point. The others are averaged in, and the mean is unsound if they are the majority.", "By our own rule, a cell is partly crystallised if its cations' strongest Bragg peak is over half a perfect crystal's. Glassy ones have 0.15 to 0.4 of it, and some lie between.", "The hybrid's gaps of these glasses can miss those of real films by about 2 eV either way. Silica's is 9.9 eV against a measured 8.9 (Afanas'ev and Stesmans, 2000)."], "this_stack": {"electron_barrier_ev": 0.19, "hole_barrier_ev": 3.758, "r2scan_gap_at_one_k_point_ev": 0.789}, "mean_of_all_stacks": {"electron_barrier_ev": 0.167, "hole_barrier_ev": 3.78, "percent_with_a_gap": 60.0}, "partly_crystallised": false, "strongest_bragg_peak_of_the_cations": 0.132, "mean_atom_of_the_channel_faces": {"bonds_to_insulator_anions": 2.0, "bonds_to_insulator_cations": 0.0, "bonds_along_the_face": 0.0, "share_with_under_four_bonds": 0.0}, "largest_force_left_ev_angstrom": 0.056, "quench_ps": 13.8, "structure_from_learned_potential": {"lattice_angstrom": [[10.88, 0.0, 0.0], [0.0, 10.88, 0.0], [0.0, 0.0, 34.426]], "sites_fractional": [["Si", 0.9988, 0.9687, 0.3951], ["Si", 0.2732, 0.276, 0.3907], ["Si", 0.0319, 0.5174, 0.3953], ["Si", 0.2429, 0.7211, 0.3972], ["Si", 0.495, 0.0299, 0.3934], ["Si", 0.7292, 0.2116, 0.3969], ["Si", 0.475, 0.4869, 0.3977], ["Si", 0.7738, 0.7791, 0.3973], ["Si", 0.1274, 0.3793, 0.3531], ["Si", 0.3755, 0.1369, 0.3502], ["Si", 0.1346, 0.8635, 0.3554], ["Si", 0.3787, 0.6228, 0.3547], ["Si", 0.6288, 0.3745, 0.3613], ["Si", 0.8807, 0.1163, 0.3575], ["Si", 0.6204, 0.8797, 0.3587], ["Si", 0.8782, 0.6271, 0.3593], ["Si", 0.9985, 0.2485, 0.317], ["Si", 0.2497, 0.9995, 0.3159], ["Si", 0.0005, 0.7472, 0.3163], ["Si", 0.2529, 0.5018, 0.3145], ["Si", 0.5084, 0.2595, 0.3153], ["Si", 0.7494, 0.9987, 0.3169], ["Si", 0.5031, 0.7522, 0.3171], ["Si", 0.7512, 0.5009, 0.3194], ["Si", 0.125, 0.125, 0.2765], ["Si", 0.375, 0.375, 0.2765], ["Si", 0.125, 0.625, 0.2765], ["Si", 0.375, 0.875, 0.2765], ["Si", 0.625, 0.125, 0.2765], ["Si", 0.875, 0.375, 0.2765], ["Si", 0.625, 0.625, 0.2765], ["Si", 0.875, 0.875, 0.2765], ["Si", 0.0, 0.0, 0.237], ["Si", 0.25, 0.25, 0.237], ["Si", 0.0, 0.5, 0.237], ["Si", 0.25, 0.75, 0.237], ["Si", 0.5, 0.0, 0.237], ["Si", 0.75, 0.25, 0.237], ["Si", 0.5, 0.5, 0.237], ["Si", 0.75, 0.75, 0.237], ["Si", 0.125, 0.375, 0.1975], ["Si", 0.375, 0.125, 0.1975], ["Si", 0.125, 0.875, 0.1975], ["Si", 0.375, 0.625, 0.1975], ["Si", 0.625, 0.375, 0.1975], ["Si", 0.875, 0.125, 0.1975], ["Si", 0.625, 0.875, 0.1975], ["Si", 0.875, 0.625, 0.1975], ["Si", 0.0, 0.25, 0.158], ["Si", 0.25, 0.0, 0.158], ["Si", 0.0, 0.75, 0.158], ["Si", 0.25, 0.5, 0.158], ["Si", 0.5, 0.25, 0.158], ["Si", 0.75, 0.0, 0.158], ["Si", 0.5, 0.75, 0.158], ["Si", 0.75, 0.5, 0.158], ["Si", 0.125, 0.125, 0.1185], ["Si", 0.375, 0.375, 0.1185], ["Si", 0.125, 0.625, 0.1185], ["Si", 0.375, 0.875, 0.1185], ["Si", 0.625, 0.125, 0.1185], ["Si", 0.875, 0.375, 0.1185], ["Si", 0.625, 0.625, 0.1185], ["Si", 0.875, 0.875, 0.1185], ["Si", 0.9982, 0.9979, 0.0786], ["Si", 0.2484, 0.2547, 0.0781], ["Si", 0.9989, 0.4986, 0.0777], ["Si", 0.249, 0.7529, 0.0793], ["Si", 0.4989, 0.0009, 0.0777], ["Si", 0.7483, 0.2545, 0.0789], ["Si", 0.4982, 0.4998, 0.079], ["Si", 0.7507, 0.7537, 0.0777], ["Si", 0.1248, 0.3769, 0.0362], ["Si", 0.3735, 0.1305, 0.0387], ["Si", 0.1243, 0.8731, 0.0386], ["Si", 0.3726, 0.6266, 0.0404], ["Si", 0.6243, 0.3804, 0.0384], ["Si", 0.873, 0.1275, 0.0405], ["Si", 0.6269, 0.8804, 0.0366], ["Si", 0.8754, 0.6262, 0.0382], ["Si", 0.0123, 0.2271, 0.9989], ["Si", 0.2283, 0.0234, 0.0016], ["Si", 0.0189, 0.73, 0.9976], ["Si", 0.2358, 0.5261, 0.9982], ["Si", 0.514, 0.2398, 0.9992], ["Si", 0.7324, 0.0346, 0.9972], ["Si", 0.5133, 0.7304, 0.0013], ["Si", 0.7305, 0.5231, 0.9976], ["Ba", 0.7168, 0.2686, 0.9244], ["O", 0.505, 0.7706, 0.5076], ["O", 0.504, 0.5514, 0.4412], ["Ga", 0.6952, 0.4994, 0.7108], ["O", 0.3208, 0.5733, 0.5017], ["O", 0.9577, 0.2145, 0.7826], ["O", 0.8487, 0.6455, 0.876], ["Ga", 0.2768, 0.6026, 0.5529], ["Ba", 0.7097, 0.8752, 0.7124], ["Ga", 0.9446, 0.8912, 0.8036], ["O", 0.4955, 0.4095, 0.8816], ["Ga", 0.7483, 0.7352, 0.8422], ["O", 0.4041, 0.001, 0.4296], ["Ga", 0.3812, 0.3814, 0.9224], ["O", 0.4103, 0.2809, 0.5612], ["O", 0.8793, 0.7274, 0.8028], ["O", 0.366, 0.64, 0.8811], ["Ba", 0.521, 0.2863, 0.794], ["Ba", 0.0437, 0.7101, 0.7122], ["Ba", 0.2596, 0.3401, 0.4967], ["Ga", 0.7378, 0.2784, 0.6016], ["O", 0.6232, 0.6306, 0.9887], ["O", 0.0401, 0.9124, 0.8472], ["O", 0.8981, 0.2266, 0.587], ["Ga", 0.1724, 0.9601, 0.8162], ["Ga", 0.8798, 0.362, 0.4603], ["O", 0.5582, 0.0807, 0.6866], ["O", 0.1899, 0.8025, 0.6496], ["O", 0.8626, 0.0551, 0.5133], ["O", 0.4632, 0.7804, 0.9603], ["O", 0.2247, 0.2109, 0.4298], ["Ga", 0.4839, 0.3212, 0.6069], ["Ga", 0.5462, 0.2258, 0.5309], ["Ba", 0.6772, 0.9759, 0.4769], ["Ga", 0.5653, 0.6682, 0.5492], ["Ga", 0.8434, 0.1209, 0.7573], ["O", 0.214, 0.8281, 0.9014], ["O", 0.3844, 0.2532, 0.7291], ["O", 0.5416, 0.0639, 0.5239], ["Ga", 0.9571, 0.611, 0.8379], ["O", 0.4663, 0.9359, 0.8958], ["O", 0.7527, 0.4772, 0.4559], ["O", 0.3723, 0.3614, 0.6438], ["Ga", 0.7041, 0.5529, 0.6265], ["Ga", 0.71, 0.0345, 0.8355], ["O", 0.0495, 0.3076, 0.6661], ["Ba", 0.9391, 0.0593, 0.6425], ["Ga", 0.137, 0.46, 0.8114], ["Ba", 0.0258, 0.8994, 0.5067], ["O", 0.6242, 0.4178, 0.6058], ["O", 0.1655, 0.9926, 0.6012], ["O", 0.8816, 0.8812, 0.4101], ["O", 0.7733, 0.1906, 0.8493], ["Ba", 0.1748, 0.2775, 0.6056], ["O", 0.5871, 0.18, 0.6117], ["Ga", 0.903, 0.3845, 0.6649], ["Ga", 0.8603, 0.2049, 0.5342], ["O", 0.9432, 0.3312, 0.5079], ["Ba", 0.7302, 0.784, 0.9335], ["O", 0.6509, 0.5095, 0.7612], ["O", 0.6254, 0.1407, 0.9884], ["O", 0.5964, 0.3649, 0.6937], ["O", 0.6949, 0.1974, 0.7488], ["O", 0.4144, 0.547, 0.7987], ["O", 0.7034, 0.2766, 0.5454], ["Ga", 0.2467, 0.7313, 0.8603], ["Ga", 0.3561, 0.8653, 0.9287], ["Ga", 0.5675, 0.0265, 0.6331], ["O", 0.6521, 0.5714, 0.5145], ["O", 0.7875, 0.0053, 0.955], ["O", 0.6923, 0.6892, 0.5916], ["O", 0.6154, 0.1142, 0.4083], ["O", 0.4304, 0.9283, 0.6274], ["Ga", 0.6738, 0.2127, 0.6963], ["O", 0.9585, 0.7864, 0.9595], ["Ga", 0.5978, 0.4528, 0.4786], ["O", 0.0863, 0.9932, 0.4325], ["O", 0.9544, 0.2665, 0.9579], ["O", 0.1812, 0.7454, 0.5595], ["Ga", 0.246, 0.0505, 0.4476], ["O", 0.6092, 0.642, 0.8345], ["Ba", 0.1337, 0.2481, 0.7329], ["O", 0.235, 0.3279, 0.8161], ["O", 0.3142, 0.7591, 0.4368], ["O", 0.133, 0.6227, 0.408], ["Ga", 0.7721, 0.637, 0.4766], ["Ga", 0.5611, 0.6285, 0.7819], ["Ba", 0.3654, 0.9444, 0.546], ["O", 0.3793, 0.0024, 0.755], ["O", 0.1797, 0.4703, 0.5639], ["O", 0.7824, 0.4777, 0.9567], ["O", 0.0376, 0.2057, 0.8685], ["O", 0.7122, 0.9426, 0.6317], ["O", 0.369, 0.3827, 0.407], ["Ga", 0.8047, 0.8023, 0.6191], ["Ga", 0.3055, 0.5719, 0.7552], ["O", 0.2441, 0.3078, 0.9033], ["Ga", 0.4004, 0.0923, 0.7116], ["O", 0.2744, 0.9762, 0.96], ["O", 0.7102, 0.7391, 0.4382], ["O", 0.8068, 0.9863, 0.7915], ["O", 0.8748, 0.0487, 0.7116], ["Ba", 0.0365, 0.9897, 0.9196], ["O", 0.2292, 0.0512, 0.499], ["O", 0.1214, 0.6208, 0.9849], ["O", 0.6414, 0.6114, 0.6728], ["O", 0.1521, 0.5026, 0.7603], ["O", 0.5373, 0.7792, 0.7615], ["O", 0.3785, 0.5228, 0.7105], ["O", 0.1162, 0.1194, 0.9893], ["O", 0.5102, 0.3191, 0.4866], ["O", 0.7858, 0.2508, 0.6571], ["O", 0.8728, 0.7775, 0.6671], ["O", 0.8606, 0.4756, 0.7072], ["Ba", 0.4107, 0.6739, 0.6523], ["O", 0.2693, 0.0792, 0.8416], ["O", 0.1295, 0.6197, 0.8387], ["O", 0.4817, 0.2939, 0.9562], ["O", 0.7379, 0.8893, 0.8619], ["O", 0.4284, 0.6329, 0.5781], ["O", 0.0798, 0.9269, 0.7721], ["O", 0.9753, 0.4373, 0.8318], ["O", 0.2907, 0.4797, 0.9571], ["Ba", 0.9534, 0.5447, 0.5548], ["Ga", 0.3796, 0.8418, 0.7664], ["Ga", 0.471, 0.5513, 0.8544], ["O", 0.9444, 0.8245, 0.5886], ["O", 0.2772, 0.7335, 0.7428], ["Ga", 0.4185, 0.9892, 0.8497], ["Ba", 0.0451, 0.4521, 0.9244], ["Ga", 0.4112, 0.6781, 0.4724], ["Ga", 0.1084, 0.8238, 0.6011], ["Ga", 0.2022, 0.2312, 0.8587], ["O", 0.2668, 0.0818, 0.6786], ["O", 0.8578, 0.4829, 0.6225], ["O", 0.9005, 0.6965, 0.5006], ["O", 0.7949, 0.2346, 0.4383], ["Ga", 0.9251, 0.2534, 0.8327], ["O", 0.317, 0.8528, 0.8211], ["Ga", 0.2688, 0.9592, 0.6433], ["O", 0.0007, 0.4392, 0.4335], ["O", 0.5469, 0.0665, 0.8261], ["Ga", 0.4271, 0.373, 0.694]]}, "structure_after_r2scan": {"lattice_angstrom": [[10.88, 0.0, 0.0], [0.0, 10.88, 0.0], [0.0, 0.0, 34.426]], "sites_fractional": [["Si", 0.9933, 0.9691, 0.3942], ["Si", 0.2697, 0.2753, 0.3897], ["Si", 0.0287, 0.518, 0.3957], ["Si", 0.2378, 0.7217, 0.3962], ["Si", 0.4921, 0.0305, 0.3925], ["Si", 0.725, 0.2118, 0.3966], ["Si", 0.469, 0.4856, 0.3967], ["Si", 0.7704, 0.7797, 0.3967], ["Si", 0.1229, 0.3793, 0.3534], ["Si", 0.3731, 0.137, 0.3496], ["Si", 0.1308, 0.8645, 0.3552], ["Si", 0.3752, 0.6235, 0.3544], ["Si", 0.6259, 0.3751, 0.3616], ["Si", 0.8769, 0.1176, 0.3575], ["Si", 0.6176, 0.8799, 0.3587], ["Si", 0.8754, 0.6271, 0.3597], ["Si", 0.9968, 0.2476, 0.3167], ["Si", 0.2481, 0.9984, 0.3156], ["Si", 0.9992, 0.7459, 0.3162], ["Si", 0.2507, 0.5001, 0.3145], ["Si", 0.5076, 0.2591, 0.3151], ["Si", 0.7481, 0.9981, 0.3167], ["Si", 0.502, 0.7514, 0.3168], ["Si", 0.7499, 0.5003, 0.3191], ["Si", 0.125, 0.125, 0.2765], ["Si", 0.375, 0.375, 0.2765], ["Si", 0.125, 0.625, 0.2765], ["Si", 0.375, 0.875, 0.2765], ["Si", 0.625, 0.125, 0.2765], ["Si", 0.875, 0.375, 0.2765], ["Si", 0.625, 0.625, 0.2765], ["Si", 0.875, 0.875, 0.2765], ["Si", 0.0, 0.0, 0.237], ["Si", 0.25, 0.25, 0.237], ["Si", 0.0, 0.5, 0.237], ["Si", 0.25, 0.75, 0.237], ["Si", 0.5, 0.0, 0.237], ["Si", 0.75, 0.25, 0.237], ["Si", 0.5, 0.5, 0.237], ["Si", 0.75, 0.75, 0.237], ["Si", 0.125, 0.375, 0.1975], ["Si", 0.375, 0.125, 0.1975], ["Si", 0.125, 0.875, 0.1975], ["Si", 0.375, 0.625, 0.1975], ["Si", 0.625, 0.375, 0.1975], ["Si", 0.875, 0.125, 0.1975], ["Si", 0.625, 0.875, 0.1975], ["Si", 0.875, 0.625, 0.1975], ["Si", 0.0, 0.25, 0.158], ["Si", 0.25, 0.0, 0.158], ["Si", 0.0, 0.75, 0.158], ["Si", 0.25, 0.5, 0.158], ["Si", 0.5, 0.25, 0.158], ["Si", 0.75, 0.0, 0.158], ["Si", 0.5, 0.75, 0.158], ["Si", 0.75, 0.5, 0.158], ["Si", 0.125, 0.125, 0.1185], ["Si", 0.375, 0.375, 0.1185], ["Si", 0.125, 0.625, 0.1185], ["Si", 0.375, 0.875, 0.1185], ["Si", 0.625, 0.125, 0.1185], ["Si", 0.875, 0.375, 0.1185], ["Si", 0.625, 0.625, 0.1185], ["Si", 0.875, 0.875, 0.1185], ["Si", 0.9993, 0.9964, 0.0791], ["Si", 0.249, 0.2535, 0.0785], ["Si", 0.999, 0.4985, 0.0782], ["Si", 0.2501, 0.7512, 0.0795], ["Si", 0.5001, 0.9997, 0.0778], ["Si", 0.7487, 0.2533, 0.0793], ["Si", 0.4994, 0.4985, 0.0792], ["Si", 0.7506, 0.753, 0.0778], ["Si", 0.1235, 0.3749, 0.0371], ["Si", 0.3748, 0.1293, 0.0393], ["Si", 0.1244, 0.8708, 0.0392], ["Si", 0.3731, 0.6237, 0.0406], ["Si", 0.6249, 0.3778, 0.0387], ["Si", 0.8724, 0.1247, 0.0415], ["Si", 0.6256, 0.8771, 0.0364], ["Si", 0.8754, 0.6252, 0.0387], ["Si", 0.0118, 0.224, 0.0006], ["Si", 0.2294, 0.0213, 0.0032], ["Si", 0.0208, 0.7267, 0.9984], ["Si", 0.2359, 0.5208, 0.9995], ["Si", 0.5161, 0.2365, 0.9999], ["Si", 0.7336, 0.0309, 0.9985], ["Si", 0.5128, 0.7258, 0.0011], ["Si", 0.732, 0.52, 0.9987], ["Ba", 0.7218, 0.2659, 0.9261], ["O", 0.4956, 0.7675, 0.5071], ["O", 0.4979, 0.5508, 0.4406], ["Ga", 0.6776, 0.4879, 0.7109], ["O", 0.3098, 0.5753, 0.5003], ["O", 0.9458, 0.2025, 0.7817], ["O", 0.8193, 0.6326, 0.8769], ["Ga", 0.262, 0.6037, 0.5509], ["Ba", 0.6897, 0.8656, 0.712], ["Ga", 0.9254, 0.8811, 0.809], ["O", 0.4826, 0.4012, 0.8808], ["Ga", 0.7221, 0.7291, 0.8444], ["O", 0.4028, 0.0022, 0.4296], ["Ga", 0.3759, 0.3703, 0.9234], ["O", 0.3906, 0.2738, 0.559], ["O", 0.8546, 0.7214, 0.8056], ["O", 0.3265, 0.6082, 0.8788], ["Ba", 0.5116, 0.2758, 0.7913], ["Ba", 0.0393, 0.7869, 0.7132], ["Ba", 0.2482, 0.3452, 0.4921], ["Ga", 0.7156, 0.2698, 0.6], ["O", 0.6232, 0.626, 0.9886], ["O", 0.0247, 0.9053, 0.8514], ["O", 0.877, 0.2189, 0.5862], ["Ga", 0.1555, 0.9539, 0.8201], ["Ga", 0.8748, 0.362, 0.4594], ["O", 0.5323, 0.0746, 0.6859], ["O", 0.1725, 0.8016, 0.6467], ["O", 0.8491, 0.0527, 0.5121], ["O", 0.4613, 0.7721, 0.9595], ["O", 0.2206, 0.2089, 0.4289], ["Ga", 0.4615, 0.3105, 0.6053], ["Ga", 0.5286, 0.2225, 0.5284], ["Ba", 0.6658, 0.9726, 0.4747], ["Ga", 0.5509, 0.6635, 0.5482], ["Ga", 0.8401, 0.0999, 0.7559], ["O", 0.2086, 0.8253, 0.9032], ["O", 0.3579, 0.245, 0.7289], ["O", 0.5293, 0.061, 0.5219], ["Ga", 0.9281, 0.5985, 0.8386], ["O", 0.4564, 0.9284, 0.8948], ["O", 0.7463, 0.4766, 0.4559], ["O", 0.3497, 0.3422, 0.643], ["Ga", 0.6836, 0.5444, 0.626], ["Ga", 0.6952, 0.0294, 0.8361], ["O", 0.0254, 0.2885, 0.6619], ["Ba", 0.9225, 0.054, 0.6411], ["Ga", 0.1216, 0.4603, 0.8145], ["Ba", 0.0143, 0.8988, 0.5022], ["O", 0.6011, 0.4079, 0.6069], ["O", 0.1481, 0.9934, 0.5991], ["O", 0.8779, 0.881, 0.411], ["O", 0.7608, 0.1848, 0.8487], ["Ba", 0.1515, 0.2731, 0.5999], ["O", 0.5654, 0.17, 0.6095], ["Ga", 0.8805, 0.3684, 0.6622], ["Ga", 0.8428, 0.2025, 0.5326], ["O", 0.9288, 0.3305, 0.5085], ["Ba", 0.7369, 0.7785, 0.9362], ["O", 0.6419, 0.51, 0.7616], ["O", 0.6264, 0.1364, 0.9885], ["O", 0.5705, 0.3536, 0.6985], ["O", 0.689, 0.1708, 0.7457], ["O", 0.3986, 0.5378, 0.7961], ["O", 0.6854, 0.2736, 0.5443], ["Ga", 0.2228, 0.7237, 0.8627], ["Ga", 0.3519, 0.8623, 0.9302], ["Ga", 0.5488, 0.02, 0.6327], ["O", 0.6417, 0.5679, 0.5145], ["O", 0.7915, 0.0014, 0.9564], ["O", 0.6751, 0.6825, 0.5919], ["O", 0.6112, 0.1153, 0.4084], ["O", 0.4126, 0.9219, 0.6263], ["Ga", 0.6498, 0.2044, 0.6956], ["O", 0.9625, 0.7805, 0.9592], ["Ga", 0.591, 0.4506, 0.4775], ["O", 0.0811, 0.9942, 0.4317], ["O", 0.9539, 0.2589, 0.9588], ["O", 0.1667, 0.7473, 0.5571], ["Ga", 0.2422, 0.0484, 0.4462], ["O", 0.5813, 0.6401, 0.8351], ["Ba", 0.1081, 0.2699, 0.7311], ["O", 0.2227, 0.331, 0.8199], ["O", 0.3075, 0.7621, 0.4363], ["O", 0.1299, 0.6228, 0.4086], ["Ga", 0.7614, 0.6367, 0.4761], ["Ga", 0.5438, 0.6232, 0.7818], ["Ba", 0.355, 0.9403, 0.5437], ["O", 0.3623, 0.9967, 0.7562], ["O", 0.1646, 0.4733, 0.5631], ["O", 0.7878, 0.4752, 0.9579], ["O", 0.0249, 0.2031, 0.8685], ["O", 0.693, 0.9357, 0.6324], ["O", 0.3626, 0.383, 0.4075], ["Ga", 0.7865, 0.7955, 0.6192], ["Ga", 0.2842, 0.5669, 0.754], ["O", 0.2391, 0.2901, 0.9064], ["Ga", 0.3746, 0.0842, 0.7121], ["O", 0.2744, 0.9748, 0.9612], ["O", 0.7044, 0.7391, 0.4376], ["O", 0.7936, 0.9781, 0.793], ["O", 0.8857, 0.0111, 0.7139], ["Ba", 0.0327, 0.9921, 0.9241], ["O", 0.2205, 0.0477, 0.4977], ["O", 0.1233, 0.6173, 0.9858], ["O", 0.6205, 0.5979, 0.6728], ["O", 0.1341, 0.499, 0.7632], ["O", 0.5203, 0.7745, 0.7619], ["O", 0.3462, 0.5117, 0.708], ["O", 0.1174, 0.1176, 0.991], ["O", 0.4972, 0.3211, 0.4856], ["O", 0.7602, 0.2343, 0.6558], ["O", 0.8494, 0.7677, 0.6673], ["O", 0.8355, 0.4388, 0.7074], ["Ba", 0.3881, 0.6672, 0.6515], ["O", 0.2549, 0.0742, 0.8427], ["O", 0.1, 0.6177, 0.8411], ["O", 0.4844, 0.2901, 0.9566], ["O", 0.724, 0.8848, 0.863], ["O", 0.413, 0.6312, 0.5772], ["O", 0.0614, 0.9183, 0.7769], ["O", 0.9556, 0.4284, 0.831], ["O", 0.2871, 0.4707, 0.9582], ["Ba", 0.9356, 0.5416, 0.5537], ["Ga", 0.3634, 0.8368, 0.7682], ["Ga", 0.4473, 0.539, 0.8531], ["O", 0.9263, 0.8251, 0.5894], ["O", 0.2641, 0.7304, 0.7422], ["Ga", 0.4041, 0.9835, 0.8497], ["Ba", 0.0454, 0.4471, 0.9276], ["Ga", 0.4035, 0.6768, 0.4706], ["Ga", 0.0918, 0.8239, 0.5981], ["Ga", 0.191, 0.2272, 0.8605], ["O", 0.2404, 0.0638, 0.6803], ["O", 0.8349, 0.4705, 0.6211], ["O", 0.8867, 0.6967, 0.5018], ["O", 0.7893, 0.2342, 0.4386], ["Ga", 0.9126, 0.2461, 0.8318], ["O", 0.2997, 0.8453, 0.8223], ["Ga", 0.2519, 0.9572, 0.6406], ["O", 0.9989, 0.4425, 0.4352], ["O", 0.5324, 0.0601, 0.8255], ["Ga", 0.4021, 0.3628, 0.6931]]}, "definitions": "The barrier for holes is the channel's valence edge less the insulator's, and that for electrons is the insulator's conduction edge less the channel's. By our own rule, the glass's valence edge passes over one filled level for every 20 anions, which in oxides usually puts it 0.2 to 0.7 eV under the highest, and with nitrogen can put it further. Its conduction edge passes over up to as many empty levels that are spread over fewer than ten atoms.", "run_times": ["r²SCAN and HSE06 on the channel's crystal in our DFT code (8 atoms): 26 s on 16 vCPUs (Intel Xeon).", "melt, quench and vibrations of the glass with PET-MAD, 6 runs (113 atoms): 2,467 to 2,678 s each on 4 vCPUs (AMD EPYC).", "r²SCAN relaxation of the glass in our DFT code, 6 runs (113 atoms): 236 to 598 s each on 16 vCPUs (AMD EPYC, Intel Xeon).", "levels of the glass in our DFT code, once with HSE06 and twice with dielectric-dependent PBE0, 6 runs (113 atoms): 511 to 1,018 s each on 16 vCPUs (AMD EPYC, Intel Xeon).", "melt and quench of the insulator on the channel with PET-MAD, 10 runs (231 atoms): 974 to 4,898 s each on 16 vCPUs (AMD EPYC, Intel Xeon).", "r²SCAN relaxation of the stack in our DFT code, 10 runs (231 atoms): 194 to 571 s each on 16 vCPUs (AMD EPYC, Intel Xeon)."]}